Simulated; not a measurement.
{"material": "K on InAs(001)", "family": "semiconductors under one contact", "design": {"semiconductor": "InAs", "face": "(001)", "contact": "K"}, "name": "K on InAs(001)", "semiconductor": "InAs", "semiconductor_face": "(001)", "contact": "K", "contact_structure": "bcc", "contact_space_group": "Im-3m", "spin": "none, so any magnetic order is left out", "terminating_element": null, "segregated_element": null, "method": "Periodic cells of alternating semiconductor and contact, each with two interfaces and its own orientation of the contact, which takes the strain. The learned potential PET-MAD chose each cell's endings and arrangement. Our DFT code then relaxed all but the semiconductor's middle in r²SCAN (PAW, 480 eV). A barrier joins r²SCAN's Fermi level to the bulk's HSE06 band edges through the electrostatic potential in that middle, with spin–orbit coupling in the valence edge. It and the interface energy are means of the cell's two interfaces. The interface energy is against the bulk semiconductor and the strained contact, whose strain energy is the learned potential's, at the chemical potentials given, which are in the middle of any range that is left free, and against the pure element for any added atoms. That with no reservoir has each cell at the potentials that favour it least, of those that the two crystals allow. A relaxation has settled once its forces are under 0.12 eV/Å and the next step promises under 0.03 eV, or once they are under 0.35 eV/Å and two steps have gained under 0.03 eV.", "check_against_measurements": {"summary": "The calculated electron barriers were compared with 84 published values, for cleanly laid metals and a few silicides on 16 semiconductors, and their difference between two semiconductors under one contact was 0.42 eV off (root mean square), or 0.38 eV without two partly finished cases. Diamond, SiC, GaN and ZnO were then set aside, as their barriers had been 0.6 to 1.2 eV off in separate checks of changing the contact, and on the other eleven it was 0.30 eV off, against 0.58 eV for predicting none, with barriers that were 0.16 eV too low on average, and nearly 0.4 eV on ZnS, ZnTe and CdTe. The difference between two contacts on one III–V crystal was worse than predicting none, and so was that between two nitrides or other such compounds on Si or Ge. On Ge, counting a later comparison, six of the seven contacts that were calculated under 0.35 eV measure 0.49 to 0.60. The ordered alloys, InAs, GaSb, AlSb, AlP, BP, BAs, BeTe, CdSe, the polar faces of CdS, compound contacts on any of these but Si and Ge, hole barriers, interface energies and the effect of changing the face are unchecked.", "properties": {"electron barrier": {"bar": "missed, with an error in a change of 0.42 eV, against a bar of 0.40 and 1.50 for predicting no change, once two partly finished cases are counted", "least_change_taken_as_resolved": "0.45 eV"}}, "failed": {"a barrier's change between two contacts on one III–V crystal": "an error in a change of 0.22 eV, against a bar of 0.40 and 0.17 for predicting no change", "a barrier's change between two nitrides or other such compounds on Si or Ge": "an error in a change of 0.36 eV, against a bar of 0.40 and 0.26 for predicting no change"}}, "notes": ["arsenic's chemical potential is against its layers as r²SCAN relaxed them, which lie much further apart than in grey arsenic", "every interface is clean and at 0 K; the search lets the outer 3 to 4 Å of each crystal mix, which for a reactive metal can take up most or all of the contact, as that may be only 11 Å thick", "the search is short and can miss the lowest arrangement, and the barriers have no image lowering or band bending", "the k-mesh is shifted to leave out the zone's centre, so states at a band's very edge aren't sampled; a negative barrier means that the Fermi level lies in the band, and its size is rough", "VASP supplied the band edges' small steps from the k-mesh to the true extrema, and the spin–orbit shift"], "caution": "Some of these results are doubtful; see the notes after them.", "electron_barrier_eV": -0.65, "hole_barrier_eV": 0.9, "hse06_band_gap_eV": 0.25, "interface_energy_J_per_m2": -0.41, "interface_energy_with_no_reservoir_J_per_m2": -0.13, "values_are": "means over the cells", "cells_without_a_result": 0, "barrier_standard_error_eV": 0.14, "barrier_standard_error_is": "from the 0.14 eV by which such a contact's cells usually scatter", "chemical_potentials_against_the_elements_eV": {"In": -0.39, "As": -0.39, "K": 0.0}, "cells": [{"contact_face": "(110)", "contact_strains_percent": [-1.0, -6.6], "area_angstrom2": 111.9, "formula": "As58In48K24", "electron_barrier_eV": -0.65, "hole_barrier_eV": 0.9, "interface_energy_J_per_m2": -0.41, "k_mesh": [4, 2, 1], "largest_force_eV_per_angstrom": 0.065, "relaxation_settled": true, "thickest_mixed_layer_angstrom": 1.8, "contact_atoms": 24, "contact_atoms_over_3.6_angstrom_from_the_semiconductors": 2, "structure_from_the_learned_potential": {"lattice_angstrom": [[8.638, 0.0, 0.0], [0.0, 12.957, 0.0], [3.453, 3.791, 38.003]], "species": ["As", "As", "K", "K", "K", "K", "K", "K", "As", "As", "As", "As", "As", "As", "In", "In", "In", "In", "In", "In", "As", "As", "As", "As", "As", "As", "In", "In", "In", "In", "In", "In", "As", "As", "As", "As", "As", "As", "In", "In", "In", "In", "In", "In", "As", "As", "As", "As", "As", "As", "In", "In", "In", "In", "In", "In", "As", "As", "As", "As", "As", "As", "In", "In", "In", "In", "In", "In", "As", "As", "As", "As", "As", "As", "In", "In", "In", "In", "In", "In", "As", "As", "As", "As", "As", "As", "In", "In", "In", "In", "In", "In", "As", "As", "As", "As", "As", "As", "In", "In", "In", "In", "In", "In", "As", "As", "As", "As", "As", "As", "K", "K", "K", "K", "K", "K", "As", "As", "K", "K", "K", "K", "K", "K", "K", "K", "K", "K", "K", "K"], "cartesian_positions_angstrom": [[4.227, 6.888, -15.52], [4.393, 1.488, -15.592], [7.033, 0.258, -14.375], [2.572, 4.018, -14.638], [6.203, 4.236, -14.913], [1.649, 0.25, -14.456], [2.327, 8.664, -13.763], [6.688, 8.377, -14.073], [0.008, 10.769, -13.216], [4.338, 6.05, -13.107], [8.661, 5.534, -13.062], [4.322, 1.191, -13.073], [4.293, 11.596, -12.964], [8.619, 2.989, -13.0], [6.563, 10.9, -11.54], [2.179, 6.277, -11.475], [2.029, 10.978, -11.461], [6.49, 6.296, -11.484], [6.523, 2.168, -11.39], [2.064, 2.169, -11.379], [6.487, 8.612, -10.126], [2.16, 8.62, -10.127], [2.24, 4.269, -9.824], [6.546, 12.961, -9.898], [6.398, 4.274, -9.84], [2.1, 0.053, -9.84], [4.32, 8.619, -8.532], [8.643, 8.631, -8.521], [8.632, 4.324, -8.379], [4.343, -0.013, -8.398], [-0.021, 0.012, -8.27], [4.324, 4.313, -8.227], [4.323, 2.11, -6.84], [4.32, 6.538, -6.877], [4.321, 10.754, -6.932], [-0.002, 2.192, -6.841], [0.0, 6.509, -6.916], [0.001, 10.742, -6.897], [6.478, 10.797, -5.344], [6.478, 2.16, -5.344], [6.478, 6.478, -5.344], [2.16, 10.797, -5.344], [2.16, 2.16, -5.344], [2.16, 6.478, -5.344], [6.478, 0.0, -3.818], [6.478, 4.319, -3.818], [6.478, 8.638, -3.818], [2.16, 0.0, -3.818], [2.16, 4.319, -3.818], [2.16, 8.638, -3.818], [0.0, 8.638, -2.29], [0.0, 0.0, -2.29], [0.0, 4.319, -2.29], [4.319, 8.638, -2.29], [4.319, 0.0, -2.29], [4.319, 4.319, -2.29], [0.0, 10.797, -0.764], [0.0, 2.16, -0.764], [0.0, 6.478, -0.764], [4.319, 10.797, -0.764], [4.319, 2.16, -0.764], [4.319, 6.478, -0.764], [2.16, 6.478, 0.764], [2.16, 10.797, 0.764], [2.16, 2.16, 0.764], [6.478, 6.478, 0.764], [6.478, 10.797, 0.764], [6.478, 2.16, 0.764], [2.16, 8.638, 2.29], [2.16, 0.0, 2.29], [2.16, 4.319, 2.29], [6.478, 8.638, 2.29], [6.478, 0.0, 2.29], [6.478, 4.319, 2.29], [4.319, 4.319, 3.818], [4.319, 8.638, 3.818], [4.319, 0.0, 3.818], [0.0, 4.319, 3.818], [0.0, 8.638, 3.818], [0.0, 0.0, 3.818], [4.319, 6.478, 5.344], [4.319, 10.797, 5.344], [4.319, 2.16, 5.344], [0.0, 6.478, 5.344], [0.0, 10.797, 5.344], [0.0, 2.16, 5.344], [6.478, 2.044, 6.847], [6.472, 6.556, 6.84], [6.469, 10.894, 6.854], [2.159, 2.273, 6.852], [2.166, 6.398, 6.856], [2.165, 10.734, 6.846], [2.129, 0.02, 8.237], [6.513, 4.303, 8.213], [6.458, 8.748, 8.42], [2.162, 8.539, 8.43], [2.178, 4.368, 8.548], [6.452, 12.916, 8.556], [4.115, 0.306, 9.872], [4.528, 4.07, 9.85], [8.622, 8.64, 9.928], [0.145, 0.13, 9.92], [8.478, 4.174, 9.908], [4.313, 8.662, 9.966], [0.7, 10.814, 11.526], [7.905, 6.468, 11.522], [3.285, 10.908, 11.521], [5.318, 6.386, 11.504], [0.026, 2.152, 11.572], [4.346, 2.201, 11.644], [6.427, 12.861, 12.415], [2.183, 4.481, 12.305], [6.4, 9.155, 12.793], [2.2, 8.088, 12.716], [6.59, 3.746, 13.157], [2.176, 0.648, 13.185], [3.911, 10.91, 13.887], [4.686, 6.297, 13.864], [0.813, 10.932, 15.143], [4.958, 12.417, 16.534], [3.776, 3.999, 16.016], [3.954, 8.426, 16.252], [8.416, 2.075, 17.268], [7.758, 6.552, 15.441], [3.444, 1.509, 20.098], [7.78, 1.718, 21.744], [6.024, 5.69, 19.67], [4.611, 10.206, 21.011], [1.458, 5.79, 19.695], [8.674, 10.368, 19.471]]}, "structure_relaxed_in_r2scan": {"lattice_angstrom": [[8.638, 0.0, 0.0], [0.0, 12.957, 0.0], [3.446, 3.756, 38.095]], "species": ["As", "As", "K", "K", "K", "K", "K", "K", "As", "As", "As", "As", "As", "As", "In", "In", "In", "In", "In", "In", "As", "As", "As", "As", "As", "As", "In", "In", "In", "In", "In", "In", "As", "As", "As", "As", "As", "As", "In", "In", "In", "In", "In", "In", "As", "As", "As", "As", "As", "As", "In", "In", "In", "In", "In", "In", "As", "As", "As", "As", "As", "As", "In", "In", "In", "In", "In", "In", "As", "As", "As", "As", "As", "As", "In", "In", "In", "In", "In", "In", "As", "As", "As", "As", "As", "As", "In", "In", "In", "In", "In", "In", "As", "As", "As", "As", "As", "As", "In", "In", "In", "In", "In", "In", "As", "As", "As", "As", "As", "As", "K", "K", "K", "K", "K", "K", "As", "As", "K", "K", "K", "K", "K", "K", "K", "K", "K", "K", "K", "K"], "cartesian_positions_angstrom": [[4.225, 6.849, -15.466], [4.394, 1.482, -15.603], [7.04, 0.246, -14.448], [2.513, 4.011, -14.759], [6.26, 4.219, -14.984], [1.663, 0.224, -14.517], [2.315, 8.674, -13.781], [6.716, 8.401, -14.136], [0.01, 10.807, -13.12], [4.329, 5.959, -13.109], [8.657, 5.563, -13.017], [4.33, 1.23, -13.094], [4.296, 11.565, -12.972], [8.623, 2.988, -12.966], [6.547, 10.929, -11.523], [2.184, 6.259, -11.475], [2.05, 11.005, -11.444], [6.476, 6.283, -11.493], [6.495, 2.191, -11.425], [2.122, 2.191, -11.429], [6.478, 8.618, -10.115], [2.163, 8.627, -10.114], [2.236, 4.264, -9.801], [6.54, 12.991, -9.877], [6.394, 4.276, -9.819], [2.102, 0.085, -9.821], [4.32, 8.617, -8.547], [8.64, 8.637, -8.544], [8.63, 4.329, -8.393], [4.339, -0.015, -8.412], [-0.019, 0.012, -8.281], [4.322, 4.317, -8.232], [4.322, 2.109, -6.828], [4.319, 6.546, -6.862], [4.32, 10.752, -6.917], [-0.004, 2.196, -6.83], [-0.001, 6.521, -6.905], [0.0, 10.74, -6.883], [6.478, 10.797, -5.344], [6.478, 2.16, -5.344], [6.478, 6.478, -5.344], [2.16, 10.797, -5.344], [2.16, 2.16, -5.344], [2.16, 6.478, -5.344], [6.478, 0.0, -3.818], [6.478, 4.319, -3.818], [6.478, 8.638, -3.818], [2.16, 0.0, -3.818], [2.16, 4.319, -3.818], [2.16, 8.638, -3.818], [0.0, 8.638, -2.29], [0.0, 0.0, -2.29], [0.0, 4.319, -2.29], [4.319, 8.638, -2.29], [4.319, 0.0, -2.29], [4.319, 4.319, -2.29], [0.0, 10.797, -0.764], [0.0, 2.16, -0.764], [0.0, 6.478, -0.764], [4.319, 10.797, -0.764], [4.319, 2.16, -0.764], [4.319, 6.478, -0.764], [2.16, 6.478, 0.764], [2.16, 10.797, 0.764], [2.16, 2.16, 0.764], [6.478, 6.478, 0.764], [6.478, 10.797, 0.764], [6.478, 2.16, 0.764], [2.16, 8.638, 2.29], [2.16, 0.0, 2.29], [2.16, 4.319, 2.29], [6.478, 8.638, 2.29], [6.478, 0.0, 2.29], [6.478, 4.319, 2.29], [4.319, 4.319, 3.818], [4.319, 8.638, 3.818], [4.319, 0.0, 3.818], [0.0, 4.319, 3.818], [0.0, 8.638, 3.818], [0.0, 0.0, 3.818], [4.319, 6.478, 5.344], [4.319, 10.797, 5.344], [4.319, 2.16, 5.344], [0.0, 6.478, 5.344], [0.0, 10.797, 5.344], [0.0, 2.16, 5.344], [6.478, 2.04, 6.881], [6.474, 6.552, 6.863], [6.472, 10.893, 6.873], [2.159, 2.272, 6.886], [2.165, 6.4, 6.877], [2.164, 10.737, 6.871], [2.13, 0.021, 8.239], [6.51, 4.302, 8.213], [6.469, 8.744, 8.399], [2.155, 8.546, 8.415], [2.189, 4.37, 8.547], [6.436, 12.914, 8.556], [4.094, 0.258, 9.936], [4.546, 4.104, 9.902], [8.62, 8.648, 9.943], [0.136, 0.106, 9.929], [8.482, 4.196, 9.918], [4.319, 8.663, 9.965], [0.655, 10.825, 11.508], [7.94, 6.459, 11.49], [3.324, 10.895, 11.508], [5.293, 6.397, 11.477], [0.025, 2.152, 11.522], [4.351, 2.197, 11.628], [6.434, 12.87, 12.507], [2.176, 4.463, 12.395], [6.392, 9.113, 12.859], [2.208, 8.12, 12.767], [6.608, 3.737, 13.195], [2.159, 0.656, 13.221], [3.912, 10.932, 13.878], [4.694, 6.279, 13.844], [0.819, 10.948, 15.175], [4.951, 12.424, 16.529], [3.796, 4.009, 16.054], [4.012, 8.429, 16.242], [8.411, 2.09, 17.326], [7.738, 6.497, 15.467], [3.455, 1.522, 20.014], [7.793, 1.742, 21.729], [5.999, 5.625, 19.751], [4.664, 10.281, 20.978], [1.416, 5.762, 19.736], [8.666, 10.432, 19.539]]}}], "notes_on_the_results": {"notes": ["in cell 1 the two interfaces together are rich in the semiconductor's anions, as the search could choose among a face's endings and add atoms; a real contact with fewer to draw on could have another barrier", "at electron barriers under 0.11 eV the Fermi level is inside r²SCAN's own conduction band, whose electrons may hold the barrier up", "in its cell the two crystals have mixed, so the interface isn't abrupt: the barrier there is that of the mixed layer found, and not of the contact's own crystal and face, and the interface energy includes the heat of that reaction, as far as this thin cell and short search let it go", "the search could add or remove atoms at the chemical potentials given, as if from a reservoir, and the interface energy includes what that gained; had the two crystals been their only source, with pure elements left over, the same cells would give −0.13 J/m², or less if those elements reacted in turn", "in cell 1 the thin contact has sheared, changed its structure or lost its order, as most atoms in its middle have left its crystal's sites, and the interface energy includes what that gained"]}, "run_times": ["structure search with the learned potential PET-MAD (130 atoms): 522 s on 16 vCPUs (AMD EPYC).", "r²SCAN relaxation in our DFT code (130 atoms): 331 s on 16 vCPUs (Intel Xeon).", "r²SCAN single point in our DFT code (130 atoms): 197 s on 60 vCPUs (AMD EPYC)."]}